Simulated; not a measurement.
{"formula": "KScSnF6", "space_group": "P3", "property": "refractive index and optical absorption", "method": {"name": "r²SCAN by independent particles, moved to HSE06's gap, without excitons, local fields, phonons or spin–orbit coupling", "program": "dft", "known_error": "In our tests on 54 crystals with direct gaps over 1.2 eV, it missed the refractive index measured below the gap by 3% on average, while Abbe numbers were about a quarter too high, and absorption near the edge was often only half the measured."}, "notes": ["The onsets rest on HSE06's gap, which is too narrow in such halides, and leave out excitons, which lower a real edge and so take back part of that error. In our tests on five, that gap lay from 1.5 eV under the measured edge of absorption to 0.3 above it.", "The remaining notes are on the crystal's structure and ground state.", "The gap of a halide in r²SCAN is typically 25 to 35% too narrow, by our tests."], "values": {"refractive_index_at_long_wavelengths": 1.6, "electronic_permittivity": 2.57, "refractive_index_at_589_nm": 1.62, "refractive_index_at_589_nm_by_polarisation": {"across c": 1.65, "along c": 1.58}, "birefringence_at_long_wavelengths": 0.065, "birefringence_at_589_nm": 0.071, "abbe_number": 38, "onset_of_direct_absorption_at_1_per_μm_eV": 6.01, "onset_above_band_gap_eV": 0.23, "onset_of_direct_absorption_at_10_per_μm_eV": 6.04, "direct_absorption_at_589_nm_per_μm": 0, "efficiency_of_an_ideal_solar_cell_0.5_μm_thick_by_direct_absorption_percent": 0.0}, "structure": {"cell": {"a": 5.938, "c": 4.707}, "sites": [["K", "1a", 0, 0, 0], ["Sc", "1b", "1/3", "2/3", 0.3819], ["Sn", "1c", "2/3", "1/3", 0.4774], ["F", "3d", 0.1064, 0.7601, 0.5955], ["F", "3d", 0.4526, 0.0156, 0.1655]], "relaxed_in": "r²SCAN", "starting_structure": "a calculated one from the Alexandria database"}, "ground_state": {"method": "r²SCAN", "program": "dft", "energy_above_hull_meV_per_atom": 76, "magnetic_order": "none"}, "notes_on_the_results": {"notes": ["Every transition is moved up by 0.89 eV, which makes the least direct gap 6.01 eV, as in HSE06. The band gap in HSE06 is 5.78 eV, and without phonons nothing is absorbed between the two.", "The transition across r²SCAN's least direct gap, at M, is allowed: its Kane energy 2|p|²/m is 2.11 eV, as a mean over polarisations (3.1 across c and 0.06 along c).", "The polarisations' onsets lie close together: their spread, from where one reaches 1 per μm to where all do, is 0.07 eV.", "Up to 13 eV, the mean ε₂, smoothed by 0.1 eV, has 6 peaks, of which the lowest in energy and the most prominent are 2.4 at 6.2 eV, 3.6 at 6.9 eV, 3.1 at 9.5 eV and 2.5 at 11.9 eV."]}, "run_times": {"this_property": ["HSE06 single point with band energies (9 atoms, 4×4×4 k-mesh, bands at 1 k-point): 13 s on 16 vCPUs (Intel Xeon).", "r²SCAN single point with independent-particle optics (9 atoms, 150 k-points, 74 bands, k·p interpolation between the k-points): 37 s on 4 vCPUs (Intel Xeon).", "r²SCAN single point with independent-particle optics (9 atoms, 150 k-points, 1 k-point for the optics, 24 empty bands): 20 s on 4 vCPUs (Intel Xeon).", "Together these used 7.3 vCPU-minutes."]}}